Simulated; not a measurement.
{"formula": "Ba2Ir3ZnSn4", "space_group": "P-4m2", "property": "Mössbauer parameters", "of": {"nucleus": "119Sn"}, "method": {"name": "r²SCAN", "program": "dft", "known_error": "In our tests its isomer shifts missed 27 measured ones by 0.12 mm/s on average, and its splittings were typically a quarter off, and too large for tin(II)."}, "notes": ["The parameters are for atoms at rest. Velocities are for the γ ray of 23.87 keV. The splitting has the sign of eQVzz, for the excited level's tabulated quadrupole moment Q of −132 mb (Stone, IAEA, INDC(NDS)-0833, 2021). A site's number counts its element's sites in the structure's order.", "The isomer shift is against CaSnO₃ or SnO₂, from the density at the nucleus by a straight line that is fitted to the measured shifts of 27 sites. How well it ranks similar crystals hasn't been tested.", "Spin–orbit coupling is left out, which can move the gradients at and beside Ir and Sn. In our tests it moved some heavy elements' by next to nothing, and Bi's in Bi₂Se₃ by over half.", "Where the asymmetry is near 1, the signs and Vzz's axis say little."], "structure": {"cell": {"a": 4.699, "c": 10.793}, "sites": [["Ba", "2g", 0, 0.5, 0.2453], ["Ir", "1a", 0, 0, 0], ["Ir", "2g", 0, 0.5, 0.6233], ["Zn", "1b", 0.5, 0.5, 0], ["Sn", "1c", 0.5, 0.5, 0.5], ["Sn", "1d", 0, 0, 0.5], ["Sn", "2g", 0, 0.5, 0.8718]], "relaxed_in": "r²SCAN", "starting_structure": "a calculated one from the Alexandria database"}, "values": {"sites": {"Sn1": {"isomer_shift_mm_per_s": 1.72, "quadrupole_splitting_mm_per_s": 0.45, "Vzz_1e21_V_per_m2": -5.44, "asymmetry": 0, "Vzz_axis": "along c"}, "Sn2": {"isomer_shift_mm_per_s": 1.75, "quadrupole_splitting_mm_per_s": 0.49, "Vzz_1e21_V_per_m2": -5.95, "asymmetry": 0, "Vzz_axis": "along c"}, "Sn3": {"isomer_shift_mm_per_s": 1.78, "quadrupole_splitting_mm_per_s": -0.38, "Vzz_1e21_V_per_m2": 4.13, "asymmetry": 0.84, "Vzz_axis": "at right angles to c"}}, "mean_isomer_shift_mm_per_s": 1.76}, "ground_state": {"method": "r²SCAN", "program": "dft", "energy_above_hull_meV_per_atom": 93, "magnetic_order": "none"}, "notes_on_the_results": {"notes": ["By Löwdin's projections, Sn1's valence shell holds 1.36 s and 2.57 p electrons, of which the p orbital along the axis of Vzz holds 0.93 electrons, and the two across it 0.82 each on average; Sn2's valence shell holds 1.37 s and 2.56 p electrons, of which the p orbital along the axis of Vzz holds 0.92 electrons, and the two across it 0.82 each on average; Sn3's valence shell holds 1.43 s and 2.97 p electrons, of which the p orbital along the axis of Vzz holds 1.07 electrons, and the two across it 0.95 each on average. These counts move charge from anions to cations, so they compare only between sites with like neighbours, and to about 0.03 electron. In our tests an imbalance of under 0.2 electron followed the gradient poorly. In a few test crystals an s electron was worth about +3.6 mm/s of shift, and a p electron −0.4."]}, "run_times": {"this_property": ["r²SCAN single point with electric field gradients (10 atoms, 1,620 k-points): 23 s on 16 vCPUs (AMD EPYC).", "r²SCAN single point with electric field gradients (10 atoms, 768 k-points): 52 s on 4 vCPUs (AMD EPYC).", "r²SCAN single point (10 atoms, 384 k-points): 43 s on 4 vCPUs (AMD EPYC).", "Together these used 12 vCPU-minutes."]}}